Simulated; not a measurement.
{"property": "capture of carriers at a defect's level", "host": "α-Al₂O₃", "formula": "Al2O3", "space_group": "R-3c", "defect": "C on a site of O next to Si on a site of Al", "symbol": "C_O–Si_Al", "level": "(-2/-3)", "method": "Every value is calculated by DFT, and not measured, in our plane-wave PAW DFT code. Each is under its method's name: the screened hybrid HSE06; DD-r²SCAN, which is r²SCAN with a share of 1/ε∞ = 0.322 of unscreened exact exchange; the middle-range hybrid HISS; or plain r²SCAN, whose gap is too narrow. The cell has 190 sites, on r²SCAN's lattice, with one mean-value k-point and smooth cutoffs centred on 510 eV (HSE06 and HISS) and 540 eV (DD-r²SCAN and r²SCAN). Each charge's start came from a search of many sites, shapes and spins in r²SCAN and HSE06, on an earlier build. HSE06 relaxed those starts. To find two states that a downhill path joins, one charge's structure is then given the other charge and relaxed. Each method relaxed both states at those spins, and followed each along the line through the minima, with closed shells kept unpolarised. Lower electronic states were searched for at both minima's structures, and not at the other points. The points take a looser SCF tolerance than the default, which moved a test's energy by under 0.2 meV. Where the carrier leaves its orbital on the defect, the difference of the two curves is extended as a straight line. Levels have Kumagai and Oba's correction (Phys. Rev. B 89, 195205), and count from that method's own band edges. The ions beyond the cell are added, as a second vibration that a point charge displaces, to the relaxation energies, Huang–Rhys factors, light, barriers and cross-sections. Cross-sections follow Alkauskas, Yan and Van de Walle (Phys. Rev. B 90, 075202), on each method's anharmonic curves. All take HSE06's electron–phonon coupling with the bands within 26 meV of the edge, uncorrected for the cell's charge, and a point charge's Sommerfeld factor at HSE06's harmonic mean mass. That analysis is by our own code. There is no spin–orbit coupling, dispersion term, vibrational entropy or narrowing of the gap by vibrations.", "lab_check": {"result": "This kind missed most of the marks that were set before it was compared with measurements. Only its levels passed. The figures are HSE06's, mostly for Si, Ge and GaN, and no gate oxide or silicon nitride was checked.", "levels": "Passed in HSE06 and DD-r²SCAN, and missed in the other two. 55 of 57 were found, and missed by 0.13 eV on average (10% of the gap), and by up to 0.67. DD-r²SCAN's missed by 0.13, HISS's by 0.18 and r²SCAN's by 0.28. Differences within a host missed by 0.14 eV, which is 90% of their mean size, though those over 0.2 eV had the right sign in 93% of pairs. The only three in oxides (Ga₂O₃ and ZnO) were all about 0.4 eV too shallow (34 to 71% of their depth). HSE06's gaps of GaN and AlN are 8% too narrow, and the other hybrids' 5 to 16% too wide. Oxides' gaps may be further off.", "relaxation_energies": "Missed. 20 were too large by 0.17 eV on average (53% of the measured mean), as an offset and not a factor, and the other hybrids' were larger still. In GaN about 0.07 eV of that comes from how the measured ones are defined. Changes within a host were good to 28%, and those over 0.1 eV had the right sign in 96% of pairs. Ten phonon energies were 37% too low, largely as they leave out the ions beyond the cell.", "light": "Missed. All 16 energies were too low, by 0.45 eV on average (17%; DD-r²SCAN's missed by 12% and HISS's by 11%) and by up to 1.3 in ZnO, though changes over 0.2 eV within a host all had the right sign. Ten widths in GaN were within 11% on average, but their order was unreliable.", "cross_sections": "Missed badly. 30 of 44 got a value. The 16 that release under three times their relaxation energy were off by a median factor of 10, and by up to 10⁵. The other 14 were off by a median factor of about 6,000, and by up to 10¹⁰ or more, nearly all too low, as were all 7 at attractive centres.", "barriers": "Missed. The cross-sections' own had a value for only 11, which missed by 0.02 eV on average, or as much as their size. Of the 16 classical barriers on the curves, 8 were under 0.1 eV, and the rest were 0.12 to 2.3 eV. So a high barrier or a small cross-section here doesn't show that the real capture is slow."}, "known_error": "A random sample, of 69 levels of 25 defects, was repeated in HSE06 in a cell about twice as large, at one k-point. In gaps over 2 eV the levels moved by 0.3% of the gap on average, the relaxation energies by 1.5% of their mean and the barriers by 5% of theirs. In narrower gaps those were 1.3%, 7% and 27%, the last mostly in a few cases. Cross-sections typically moved under twofold, but at worst by over 10⁵ (in Ge). By the later, fuller set of those repeats, about one in nine distances between the minima, and one in seven Huang–Rhys factors, moved by 10% or more. Searching 26 crossings in all coordinates changed their barriers by about 20% of their mean, and lowered 5 by over 0.1 eV. In a small cell, VASP's HSE06 repeated 172 sums of the two relaxation energies to 0.3% of their mean in the wider gaps, and to 0.5% in the narrower. In one more it ended in another electronic state, and was 55% higher. A barrier that rests on an extended curve is rough. Searching 61 defects again, with three times the random moves, found a lower state at 7 of their 183 stable charges (4%).", "definitions": "Q is the mass-weighted distance along the straight line from the higher charge's minimum (x = 0) to the lower's (x = 1). A charge's relaxation energy is its energy at the other's structure above its own minimum. Its phonon energy is from the cell's curvature along Q about that minimum, and its Huang–Rhys factor counts the phonons in its relaxation. A barrier on the curves is the least classical energy at which the two states meet, with the carrier at its band's edge. Tunnelling or a crossing off the line can make a real activation energy far lower, and a repulsive centre's field adds to it. Marcus's is (released − λ)²/4λ, for the mean relaxation energy λ, where the two are within twofold. A capture is inverted if it releases more than the final charge's relaxation energy. Light's energies are vertical ones, between the level and that band's edge. They're given where they lie in the gap and both charges keep the carrier on the defect, and don't show that it glows. A width is at half height, for a Gaussian. It takes one vibration along the line for all those in the cell, and so is narrower than they would give wherever soft and stiff ones both take part. A cross-section is for direct capture by many phonons alone, into one final structure, and is the coefficient over √(3kT/m), with the density-of-states mass. It leaves out capture through excited or hydrogen-like states, other vibrations, Auger capture and light, so a real one can be far larger. The carrier is taken to be in its band, though many oxides trap holes by themselves. A host's atom between the sites, with an empty site beside it, has sometimes just swung aside by about 1 Å, with its bonds whole. A small v is a vacancy.", "notes_with_values_in_HSE06_unless_they_name_another_method": ["Some of these results are doubtful; see the notes after them."], "band_gap_eV": {"HSE06": 8.11, "DD-r²SCAN": 10.15, "HISS": 9.45, "r²SCAN": 7.15}, "level_above_valence_band_eV": {"HSE06": 7.74, "DD-r²SCAN": 8.94, "HISS": 8.46, "r²SCAN": 7.13}, "distance_between_the_minima_u½Å": {"HSE06": 4.92, "DD-r²SCAN": 5.44, "HISS": 5.38, "r²SCAN": 4.84}, "longest_move_of_an_atom_Å": {"HSE06": 0.64, "DD-r²SCAN": 0.71, "HISS": 0.71, "r²SCAN": 0.64}, "part_of_each_relaxation_energy_from_ions_beyond_the_cell_eV": 0.39, "states": [{"charge": -2, "net_spin_μB": 1, "structure_in_HSE06": "One C lies on a 4-fold site of O, with 1 Si at 1.69 Å and 3 Al at 1.85 to 1.94 Å. One Si lies 0.37 Å from a 6-fold site of Al, with 1 C at 1.69 Å and 2 O at 1.80 to 1.81 Å. Those two atoms are 1.69 Å apart.", "relaxation_energy_eV": {"HSE06": 2.71, "DD-r²SCAN": 2.88, "HISS": 2.9, "r²SCAN": 2.72}, "phonon_energy_meV": {"HSE06": 44, "DD-r²SCAN": 46, "HISS": 46, "r²SCAN": 44}, "Huang_Rhys_factor": {"HSE06": 56.0, "DD-r²SCAN": 58.0, "HISS": 58.0, "r²SCAN": 57.0}}, {"charge": -3, "net_spin_μB": 0, "structure_in_HSE06": "One C lies on a 4-fold site of O, with 1 Si at 1.70 Å and 3 Al at 1.85 to 1.94 Å. One Si lies 0.30 Å from a 6-fold site of Al, with 1 C at 1.70 Å, 2 O at 1.82 to 2.00 Å and 1 Al at 2.36 Å. Those two atoms are 1.70 Å apart. Of the host's other atoms, these have drawn apart: Al–O from 1.97 to 2.61 Å and Al–O from 1.86 to 2.52 Å.", "relaxation_is_a_rough_one_from_an_extended_curve_in": "HSE06 and r²SCAN", "relaxation_energy_eV": {"HSE06": 1.92, "DD-r²SCAN": 2.29, "HISS": 2.33, "r²SCAN": 1.71}, "phonon_energy_meV": {"HSE06": 36, "DD-r²SCAN": 37, "HISS": 38, "r²SCAN": 36}, "Huang_Rhys_factor": {"HSE06": 46.0, "DD-r²SCAN": 54.0, "HISS": 55.0, "r²SCAN": 40.0}}], "electron_capture": {"reaction": "C_O–Si_Al(-2) + e⁻ → C_O–Si_Al(-3)", "centre": "repulsive", "energy_released_eV": {"HSE06": 0.37, "DD-r²SCAN": 1.21, "HISS": 0.99, "r²SCAN": 0.02}, "Marcus's_barrier_eV": {"HSE06": 0.41, "DD-r²SCAN": 0.18, "HISS": 0.25, "r²SCAN": 0.54}, "absorbed_light_that_frees_the_carrier_eV": {"HSE06": 3.08, "DD-r²SCAN": 4.09, "HISS": 3.89, "r²SCAN": 2.74}, "direct_multiphonon_cross_section_at_300_K_cm²": {"HSE06": "under 1e-24", "DD-r²SCAN": 2.2e-21, "HISS": 2.1e-23, "r²SCAN": "under 1e-24"}, "in_HSE06": {"coupling_eV_per_u½Å": 0.081, "coupling_taken_at": "C_O–Si_Al(-3)", "Sommerfeld_factor_at_300_K": 0.00023}}, "hole_capture": {"reaction": "C_O–Si_Al(-3) + h⁺ → C_O–Si_Al(-2)", "centre": "attractive", "energy_released_eV": {"HSE06": 7.74, "DD-r²SCAN": 8.94, "HISS": 8.46, "r²SCAN": 7.13}, "barrier_rests_on_an_extended_curve_in": "HSE06, DD-r²SCAN, HISS and r²SCAN", "barrier_on_the_curves_eV": {"HSE06": "over 2.5", "DD-r²SCAN": "over 2.5", "HISS": "over 2.5", "r²SCAN": "over 2.5"}, "Marcus's_barrier_eV": {"HSE06": "over 2.5", "DD-r²SCAN": "over 2.5", "HISS": "over 2.5", "r²SCAN": "over 2.5"}, "emitted_light_eV": {"HSE06": 5.03, "DD-r²SCAN": 6.05, "HISS": 5.56, "r²SCAN": 4.41}, "its_width_at_0_K_eV": {"HSE06": 0.66, "DD-r²SCAN": 0.64, "HISS": 0.65, "r²SCAN": 0.66}, "doubts_on_the_cross_section": "An attractive centre often captures much faster through its hydrogen-like states.", "direct_multiphonon_cross_section_at_300_K_cm²": {"HSE06": "under 1e-24", "DD-r²SCAN": "under 1e-24", "HISS": "under 1e-24", "r²SCAN": "under 1e-24"}, "in_HSE06": {"coupling_eV_per_u½Å": 0.024, "coupling_taken_at": "C_O–Si_Al(-3)", "Sommerfeld_factor_at_300_K": 46.0}}, "agreement_between_methods": {"the_level_lies": {"in the gap's upper half": "HSE06, DD-r²SCAN, HISS and r²SCAN"}, "the_lower_barrier_on_the_curves_is": {"the electron's": "HSE06, DD-r²SCAN, HISS and r²SCAN"}, "the_electron's_capture_is": {"not inverted": "HSE06, DD-r²SCAN, HISS and r²SCAN"}, "the_hole's_capture_is": {"inverted": "HSE06, DD-r²SCAN, HISS and r²SCAN"}, "range_of_λ_among_the_hybrids_as_percent_of_its_mean": 12}, "atoms_in_HSE06": {"orbital_that_takes_the_carrier": "By Löwdin's projections at x = 0.5 and one k-point, which can make like atoms differ, it has 52% on Si1 (mostly p), 9% on O2 (mostly p) and 8% on O4 (mostly p), and 2% on the half of the atoms that is furthest from the defect.", "bonds_and_near_distances_that_change_most_Å_from_-2_to_-3": ["Al4–O6 1.876 → 2.520", "O2–Si1 1.806 → 2.445", "Al4–O5 2.038 → 2.611", "O3–Si1 2.431 → 1.996", "O2–Al4 2.013 → 1.785", "Al5–O2 1.872 → 1.708"], "columns": "atom | place at x = 0, in Å from the defect's middle | move to x = 1, in Å | moments at x = 0 and 1, in μB | Bader charges likewise", "nearest_atoms": ["C1 | -0.35 0.73 0.25 | -0.02 -0.01 -0.02 | 0.05 0.00 | -2.95 -2.97", "Si1 | 0.35 -0.73 -0.25 | -0.21 -0.04 -0.18 | 0.45 0.00 | 2.35 1.61", "O1 | -0.56 -2.17 0.30 | -0.15 -0.03 -0.02 | 0.06 0.00 | -1.75 -1.76", "O2 | 2.07 -0.88 0.29 | 0.36 0.10 0.14 | 0.07 0.00 | -1.75 -1.72", "Al1 | -2.03 0.61 1.03 | -0.01 0.00 0.01 | 0.01 0.00 | 2.54 2.54", "Al2 | 0.32 1.97 1.53 | 0.00 -0.02 -0.01 | 0.01 0.00 | 2.55 2.55", "Al3 | 0.39 1.89 -1.11 | 0.02 -0.01 0.00 | 0.01 0.00 | 2.55 2.55", "O3 | -1.21 -0.84 -2.11 | 0.10 -0.01 0.13 | 0.06 0.00 | -1.71 -1.73", "O4 | 1.25 -2.15 -2.17 | 0.03 -0.04 -0.28 | 0.10 0.00 | -1.71 -1.73", "Al4 | 2.70 -2.13 -1.15 | -0.52 0.37 0.11 | 0.02 0.00 | 2.59 2.54", "Al5 | 2.75 0.67 1.10 | 0.05 0.07 0.03 | 0.01 0.00 | 2.59 2.59", "O5 | 4.21 -2.15 0.22 | 0.15 -0.04 0.12 | 0.00 0.00 | -1.72 -1.71", "O6 | 3.49 -3.64 -1.94 | -0.01 -0.07 -0.05 | 0.00 0.00 | -1.73 -1.71"]}, "curves_in_HSE06": {"columns": "x | Q in u½Å | the cell's energy in eV above its own minimum, of C_O–Si_Al(-2) | of C_O–Si_Al(-3). Brackets mark a point that the curve leaves out, as one charge's electrons are changing their state there or before it, and a dash one that wasn't obtained.", "points": ["-0.52 | -2.55 | 2.655 | (4.502)", "-0.41 | -2.01 | 1.446 | (3.308)", "-0.29 | -1.43 | 0.637 | (2.462)", "-0.19 | -0.92 | 0.233 | (1.973)", "0.00 | 0.00 | 0.000 | (1.451)", "0.17 | 0.82 | 0.123 | 1.150", "0.33 | 1.64 | 0.409 | 0.869", "0.50 | 2.46 | 0.784 | 0.580", "0.67 | 3.28 | 1.219 | 0.305", "0.83 | 4.10 | 1.721 | 0.089", "1.00 | 4.92 | 2.313 | 0.000", "1.22 | 5.98 | (3.230) | 0.206", "1.36 | 6.69 | (3.940) | 0.630", "1.52 | 7.47 | (4.905) | 1.427", "1.68 | 8.24 | – | 2.626"]}, "host_crystal": {"primitive_cell_Å": ["-4.7596 0.0000 0.0000", "2.3798 -4.1219 0.0000", "-2.3798 1.3740 4.3321"], "supercell_matrix": [[-2, -3, -1], [0, 2, -1], [3, 0, -1]], "nearest_image_Å": 12.7, "means_over_directions_in_r²SCAN": {"optical_permittivity": 3.1, "static_permittivity": 10.1, "mean_longitudinal_optical_phonon_meV": 108}, "masses_of_one_band_and_valley_in_HSE06": {"electron": {"density_of_states": 0.38, "harmonic_mean": 0.38}, "hole": {"density_of_states": 2.1, "harmonic_mean": 0.9}}}, "notes_on_the_results": {"notes_with_values_in_HSE06_unless_they_name_another_method": ["C_O–Si_Al(-2) is never the lowest charge (a negative U), by at least 0.38 eV: -1 and -3 are equal at 7.53 eV from the valence band's edge.", "This C_O–Si_Al(-3) lies 0.59 eV above the lowest that was found at that charge, and so is metastable. The level between the two charges' lowest states is at 7.15 eV from the valence band's edge.", "In HSE06, DD-r²SCAN, HISS and r²SCAN an atom moves by over 0.6 Å, so one straight vibration describes the change only roughly."]}, "run_times": ["HSE06 relaxation and search for lower electronic states in our DFT code, 4 runs (190 atoms): 19 to 26 s each on one H100.", "HSE06 in our DFT code: both charges' relaxations, the points of both curves, and the searches for lower electronic states (190 atoms): 175 s on one H100.", "HSE06 relaxation of the perfect supercell, and band edges in the primitive cell, in our DFT code (190 atoms): 22 s on one H200.", "HSE06 electron–phonon couplings with the band edges in our DFT code (190 atoms): 111 s on one H100.", "DD-r²SCAN in our DFT code: both charges' relaxations, the points of both curves, and the searches for lower electronic states (190 atoms): 277 s on one H100.", "DD-r²SCAN relaxation of the perfect supercell, and band edges in the primitive cell, in our DFT code (190 atoms): 14 s on one H200.", "HISS in our DFT code: both charges' relaxations, the points of both curves, and the searches for lower electronic states (190 atoms): 229 s on one H100.", "HISS relaxation of the perfect supercell, and band edges in the primitive cell, in our DFT code (190 atoms): 28 s on one H200.", "r²SCAN in our DFT code: both charges' relaxations, the points of both curves, and the searches for lower electronic states (190 atoms): 676 s on 32 vCPUs (Intel Xeon 6975P-C).", "r²SCAN relaxation of the perfect supercell, and band edges in the primitive cell, in our DFT code (190 atoms): 12 s on 32 vCPUs (AMD EPYC)."]}